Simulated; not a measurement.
{"formula": "AgIn17Ga11", "space_group": "Cm", "property": "Bader charges", "method": {"name": "r²SCAN, with Bader's analysis of the density", "program": "our DFT code", "known_error": "In our tests on over 100 crystals, our DFT code's and VASP's mean charges of an element differed by 0.01 e in the median, and by about 0.3 e at most, in perchlorates, where our DFT code's match a calculation with all the electrons."}, "notes": ["Sites are numbered by element in the order of the structure's list, and are given only where an element's atoms differ by 0.05 e or more.", "A Bader charge is not an oxidation state: in a salt it's usually smaller, and in an alloy it also counts how the atoms share the space.", "Our own script averages the atoms' charges, and gives any maximum of the density on a bond between two like atoms of a non-metal or metalloid to those atoms.", "Electrons between the atoms, as in an electride, count as an atom's unless the density has a maximum there."], "caution": "The crystal's structure or ground state is in some doubt; see the notes after the results.", "values": {"mean_charges_e": {"Ag": -0.43, "In": 0.13, "Ga": -0.16}, "charges_of_unlike_sites_e": {"In1": 0.0, "In2": 0.14, "In3": 0.02, "In4": 0.08, "In5": 0.24, "In6": 0.15, "In7": 0.1, "In8": 0.03, "In9": 0.24, "In10": 0.19, "In11": 0.15, "Ga1": -0.04, "Ga2": -0.26, "Ga3": -0.21, "Ga4": -0.12, "Ga5": -0.14, "Ga6": -0.12}, "mean_basin_volumes_Å3": {"Ag": 21.1, "In": 25.1, "Ga": 20.7}}, "structure": {"cell": {"a": 11.237, "b": 14.037, "c": 9.493, "beta": 115.61}, "sites": [["Ag", "2a", -0.0126, 0, -0.0193], ["In", "2a", -0.0842, 0, 0.4809], ["In", "2a", 0.3812, 0, 0.6465], ["In", "2a", 0.4718, 0, 0.3987], ["In", "2a", 0.6331, 0, 0.2103], ["In", "2a", 0.6902, 0, 0.9164], ["In", "4b", 0.128, 0.1139, 0.8428], ["In", "4b", 0.2054, 0.1166, 0.2197], ["In", "4b", 0.1437, 0.1362, 0.5154], ["In", "4b", 0.3595, 0.3098, 0.8726], ["In", "4b", 0.36, 0.2784, 0.5111], ["In", "4b", 0.4858, 0.1945, 0.2337], ["Ga", "2a", 0.7701, 0, 0.6555], ["Ga", "4b", 0.0507, 0.3124, 0.8106], ["Ga", "4b", 0.1205, 0.338, 0.5811], ["Ga", "4b", 0.2024, 0.3099, 0.1185], ["Ga", "4b", 0.4291, 0.4018, 0.2009], ["Ga", "4b", 0.403, 0.098, 0.9317]], "relaxed_in": "r²SCAN", "starting_structure": "a calculated one from the Alexandria database"}, "ground_state": {"method": "r²SCAN", "program": "our DFT code", "energy_above_hull_meV_per_atom": 65, "magnetic_order": "none"}, "notes_on_the_results": {"notes": ["The remaining notes are on the crystal's structure and ground state.", "The crystal's relaxation moved far from the starting structure."]}, "run_times": {"this_property": ["Our DFT code, r²SCAN single point with Bader charges (29 atoms, 144 k-points): 2.6 min on 16 vCPUs (Intel Xeon)."]}}